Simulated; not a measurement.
{"step": "O–H + H′₂ → O–H′ + HH′", "site": "a dangling bond on O, backed by three Hf", "place": "1.8 Å into the amorphous HfO₂ from interface 1, monolayer WS₂ under amorphous HfO₂", "stack": "amorphous HfO₂ on monolayer WS₂", "series": ["the step X–H + H′₂ → X–H′ + HH′ (X is the site's own atom), at the dangling bonds in a stack of amorphous HfO₂ on monolayer WS₂", "X–H + H′₂ → X–H′ + HH′ (X is the site's own atom), at the dangling bond that H191 leaves in a stack of amorphous HfO₂ on monolayer MoS₂, and in stacks of the same bonding, by the sheet's metal"], "model": "The clean cell has 198 atoms and is 12.7 × 11.0 Å in the plane. It repeats 6 Å of monolayer WS₂ and 13 Å of amorphous HfO₂, with no vacuum. The periodic stack alternates unstrained monolayer WS₂ with amorphous HfO₂, whose outermost O atoms are 11 Å apart, across van der Waals gaps. One S atom has a weak bond of 2.9 Å to an exposed Hf. The oxide's faces have 2.9 hydroxyl groups per nm². The oxide was melted and quenched alone, between flat walls, on the learned potential NEP89, and then annealed on the learned potential PET-MAD, while a restraint kept the film from polarising along the normal. This one was chosen from 8 that r²SCAN+rVV10 relaxed, by their energies, gaps, built-in fields and odd coordinations. It was made with Mo, of which W then replaced all. r²SCAN+rVV10 aged it by keeping whichever of 294 local disturbances lowered it without ordering the glass further, and relaxed its atoms and its period. It is one model of many possible local structures.", "method": "Plane-wave PAW DFT in our DFT code, with waves that fade out about a cutoff of 510 eV and end at 561, the one k-point (¼, ¼, ¼) and 0.01 eV of Gaussian smearing. A model of springs sketched routes for this step, with its possible partners and the sides from which they meet. PET-MAD and another learned potential followed those, and proposed 3 routes. The meta-GGA r²SCAN took a single point at each one's top, and relaxed the ends of the lowest 2, with all atoms free in a fixed lattice. It ran a climbing-image nudged elastic band of five inner images on 1 of them. The screened hybrid HSE06 then relaxed that route's ends and band again. The values in the double range-separated hybrid HISS are single points on HSE06's structures. The values in the GGA RPBE are single points on r²SCAN's structures. In this stack r²SCAN has rVV10 and HSE06 has D3(BJ), and the others have no dispersion. The periodic images of each stage's fitted dipole are removed by this study's own model of layered dielectrics. In the model that corrects for periodic images, the sheet has its bulk crystal's permittivities over one layer's spacing, and a further 0.6 Å of vacuum, with smoothed edges, parts it from the insulator on each side. That width was fitted to the far atoms' potentials in 58 charged states of such stacks with glasses, and in five with h-BN. Every functional's start, top and end were solved with a search for lower electronic states. This is one step at one site of one model, and another mechanism can be lower. The energies have no vibrations, tunnelling or temperature.", "known_errors": "Against 10 measured activation energies of H₂'s reaction with dangling bonds and of the H's loss, with zero-point terms, HSE06 was 0.35 eV off on average (16% of their size). That missed our marks, but beat predicting no change between like cases. The others' mean misses were: HISS 0.36 eV (17%), r²SCAN 0.39 eV (18%). At the Si and Ge of a channel, its barriers counted from H₂ in the gas were on average 0.33 eV too low (21%), and its energies to free an H atom 0.48 eV too high (18%). Some of the measured barriers count from H₂ dissolved in the oxide, which could move that first error by 0.1 eV (6%) either way. Those are all in Si, SiGe, SiC or SiO₂, and no other material's, passivant's or step's energy was checked. In 162 cases drawn at random, a wider search from another seed found a top over 0.1 eV lower in r²SCAN for 11, by up to 1.05 eV (65% of its barrier). In 124 cases, VASP's r²SCAN barrier on the same structures differed by 0.01 eV on average (0.9%).", "notes": ["In HSE06 and r²SCAN the program warned that an end may lie above its minimum, which would make the barrier from it too low.", "In HSE06 the path passes a well of at least 0.80 eV, so it is more than one step, and only one of its tops was climbed.", "In HSE06 the path dips at least 0.27 eV under its start on that side of the top, so the barrier from that dip is higher.", "In r²SCAN the path passes a well of at least 0.38 eV, so it is more than one step, and only one of its tops was climbed.", "In r²SCAN the path dips at least 0.28 eV under its end on that side of the top, so the barrier from that dip is higher."], "conventions": "The reaction energy is the end's less the start's. Each is this route's own local minimum, with the reactants or the products side by side, and their lowest form can lie well under it. Atoms keep their numbers in the clean stack, but for added ones and the site's own H, which follow those, and z runs across the layers. Each near atom is given in one periodic image, so a bond may cross the cell's edge. An IAO charge is an atom's charge in our DFT code's intrinsic atomic orbitals.", "bonds_in_HSE06": {"broken": ["O155–H199", "H200–H201"], "formed": ["O155–H200", "H199–H201"]}, "barrier_eV": {"HSE06": 1.06, "HISS": 1.13, "r²SCAN": 1.04, "RPBE": 1.08}, "reverse_barrier_eV": {"HSE06": 1.06, "HISS": 1.13, "r²SCAN": 1.04, "RPBE": 1.08}, "reaction_energy_eV": {"HSE06": 0.0, "HISS": 0.0, "r²SCAN": 0.0, "RPBE": 0.0}, "eV over the neutral passivated site alone and H₂ in the gas": {"start": {"HSE06": -0.07, "HISS": 0.13, "r²SCAN": -0.04, "RPBE": 0.43}, "top": {"HSE06": 0.99, "HISS": 1.26, "r²SCAN": 1.01, "RPBE": 1.51}, "end": {"HSE06": -0.07, "HISS": 0.13, "r²SCAN": -0.04, "RPBE": 0.43}}, "agreement_of_the_functionals": {"spread_of_the_barrier": "0.09 eV, or 8% of HSE06's barrier", "all_give_the_reaction_energy_one_sign": true}, "paths": {"HSE06": {"distance_along_it_angstrom": [0.0, 3.52, 8.15, 8.92, 12.93, 15.47, 17.36], "uncorrected_energy_eV": [0.0, 0.54, -0.27, -0.13, 1.06, 0.05, 0.0], "lengths_angstrom": {"O155–H199": [0.97, 0.97, 4.11, 3.9, 2.19, 3.5, 4.92], "O155–H200": [4.47, 2.37, 3.72, 3.62, 1.19, 0.97, 0.97], "H199–H201": [4.21, 2.13, 3.45, 3.52, 1.44, 0.75, 0.75], "H200–H201": [0.75, 0.79, 3.96, 4.11, 2.24, 3.08, 3.84]}}, "r²SCAN": {"distance_along_it_angstrom": [0.0, 3.73, 6.89, 8.57, 10.77, 14.13, 17.17], "uncorrected_energy_eV": [0.0, 1.04, -0.21, -0.28, -0.14, 0.11, 0.0], "lengths_angstrom": {"O155–H199": [0.97, 1.17, 3.17, 4.1, 3.1, 2.78, 4.94], "O155–H200": [4.49, 2.21, 3.06, 3.7, 2.61, 0.97, 0.97], "H199–H201": [4.22, 2.22, 2.85, 3.44, 3.17, 0.75, 0.75], "H200–H201": [0.75, 1.37, 3.56, 3.96, 3.26, 2.21, 3.86]}}}, "hydrogen's_vibrations_in_r²SCAN": {"moving_atoms_with_all_others_held": ["H199", "H200", "H201"], "harmonic_modes_per_cm": {"start": [214, 273, 380, 434, 593, 694, 805, 3536, 4300], "top": ["711i", 561, 800, 964, 1287, 1326, 1467, 1590, 2623], "end": [217, 276, 376, 434, 593, 695, 805, 3536, 4300]}, "zero_point_energy_to_add_eV": {"barrier": {"H": -0.038, "D": -0.027}, "reverse_barrier": {"H": -0.038, "D": -0.027}, "reaction_energy": {"H": 0.0, "D": 0.0}}}, "rates": {"about": "Estimates as (kT/h) exp(−barrier/kT), with any zero-point term above, and with no entropy or tunnelling. They are for atoms that already lie as at that end, so the supply of a reactant isn't in them. A barrier under 0.15 eV has none, nor has a path with no top between its ends, or an end that is held or that lies over a dip. The isotope ratio is from the harmonic partition functions of the modes above. An error of 0.1 eV is a factor of 18 at 125 °C, and of 6 at 400 °C.", "forward at 125 °C": {"log10_per_second": {"r²SCAN": 0.2, "RPBE": -0.3}, "spread_in_decades": 0.5, "rate_over_that_with_D_for_every_moving_H": 3.0}, "forward at 400 °C": {"log10_per_second": {"r²SCAN": 5.6, "RPBE": 5.3}, "spread_in_decades": 0.3, "rate_over_that_with_D_for_every_moving_H": 2.5}, "reverse at 125 °C": {"log10_per_second": {"HSE06": 0.0, "HISS": -0.9}, "spread_in_decades": 0.9, "rate_over_that_with_D_for_every_moving_H": 3.0}, "reverse at 400 °C": {"log10_per_second": {"HSE06": 5.5, "HISS": 5.0}, "spread_in_decades": 0.5, "rate_over_that_with_D_for_every_moving_H": 2.5}}, "electrons_in_HSE06": {"gap of monolayer WS₂, eV": 2.07, "start": {"iao_charges": {"H199": 0.37, "H200": 0.03, "H201": -0.03, "O155": -0.85}}, "top": {"iao_charges": {"H199": -0.28, "H200": 0.23, "H201": 0.36, "O155": -0.86}, "localised orbitals over the valence edge of monolayer WS₂": [{"eV": -0.71, "spin": "both", "filling": 1.0, "largest_shares": {"H199": 0.13, "O155": 0.08, "W29": 0.04, "W35": 0.04}}]}, "end": {"iao_charges": {"H199": -0.03, "H200": 0.37, "H201": 0.03, "O155": -0.85}}}, "ends_in_HSE06": {"start": [{"atom": "H199", "bonds_angstrom": {"O155": 0.967}}, {"atom": "H200", "bonds_angstrom": {"H201": 0.747}}, {"atom": "H201", "bonds_angstrom": {"H200": 0.747}}, {"atom": "O155", "bonds_angstrom": {"H199": 0.967, "Hf59": 2.423, "Hf70": 2.427, "Hf53": 2.497}, "bond_angles_degrees": [95.7, 97.7, 103.8, 110.0, 111.3, 132.7]}], "end": [{"atom": "H199", "bonds_angstrom": {"H201": 0.747}}, {"atom": "H200", "bonds_angstrom": {"O155": 0.967}}, {"atom": "H201", "bonds_angstrom": {"H199": 0.747}}, {"atom": "O155", "bonds_angstrom": {"H200": 0.967, "Hf59": 2.423, "Hf70": 2.429, "Hf53": 2.496}, "bond_angles_degrees": [95.7, 97.7, 103.8, 110.0, 111.4, 132.7]}]}, "near_atoms_in_HSE06_angstrom": {"start": {"H201": [1.62, 1.86, -0.62], "O121": [-0.99, 0.57, 0.2], "H199": [1.32, -2.32, -0.22], "H200": [1.8, 1.49, 0.01], "O167": [1.38, 0.69, 2.09], "Hf79": [-0.52, 1.33, 1.91], "O120": [-0.22, -1.36, 2.21], "S36": [0.0, 1.12, -2.79], "Hf59": [1.91, -1.33, 2.25], "O155": [1.25, -2.92, 0.54], "O170": [-0.16, 3.26, 1.13], "Hf53": [-1.12, -3.13, 1.3], "O99": [3.29, -0.71, 0.98], "S33": [1.58, -1.61, -2.78], "H193": [3.6, 1.73, -0.44], "S43": [3.18, 1.11, -2.82], "H192": [1.36, 4.37, -0.69], "O161": [2.99, 3.1, 2.04], "O162": [4.47, 1.79, -0.03], "S46": [1.6, 3.85, -2.82], "Hf70": [3.02, -4.54, 0.18], "O157": [-0.21, -5.05, 1.89], "O126": [2.76, -5.02, 2.07]}, "top, those over 0.1 Å from the start": {"H201": [0.0, 0.0, 0.0], "O121": [-0.85, 0.47, 0.23], "H199": [1.12, -0.9, -0.03], "H200": [1.14, -1.93, 0.09], "O167": [1.4, 0.78, 1.99], "Hf79": [-0.46, 1.46, 2.1], "Hf59": [1.94, -1.24, 2.03], "O155": [1.19, -3.0, 0.61], "Hf53": [-1.03, -3.1, 1.32], "O99": [3.43, -0.6, 0.92], "Hf70": [2.88, -4.42, 0.2]}, "end, those over 0.1 Å from the start": {"H201": [1.79, 1.48, 0.0], "H199": [1.63, 1.85, -0.62], "H200": [1.31, -2.32, -0.22]}}, "run_times": ["r²SCAN relaxation in our DFT code (198 atoms): 143 s on 16 vCPUs (AMD EPYC).", "r²SCAN single point with a search for lower states in our DFT code, 4 runs (198 to 200 atoms): 217 to 424 s each on 16 vCPUs (AMD EPYC, Intel Xeon).", "sketches of the reaction's routes from a model of springs: 7 s on 2 vCPUs (AMD EPYC).", "searches for saddles and their ends with a learned potential, and not DFT (200 atoms): 132 s on one shared H100.", "r²SCAN single point in our DFT code, 3 runs (200 atoms): 47 to 100 s each on 16 vCPUs (AMD EPYC, Intel Xeon).", "r²SCAN relaxation of a reaction's end in our DFT code, 8 runs (200 atoms): 144 to 694 s each on 16 vCPUs (AMD EPYC, Intel Xeon, Intel Xeon 6975P-C).", "search of the reaction's routes with the learned potential PET-MAD (200 atoms): 829 s on 16 vCPUs (AMD EPYC).", "r²SCAN elastic band in our DFT code (200 atoms): 5,036 s on 16 vCPUs (AMD EPYC 9755).", "HSE06 relaxation in our DFT code (198 atoms): 1,190 s on 16 vCPUs (AMD EPYC).", "HSE06 single point with a search for lower states in our DFT code (198 atoms): 57 s on one H200.", "HSE06 relaxation of a reaction's end in our DFT code, 2 runs (200 atoms): 741 to 1,044 s each on 16 vCPUs (Intel Xeon).", "HSE06 elastic band in our DFT code (200 atoms): 282 s on one H100.", "HSE06 single point with a search for lower states in our DFT code, 3 runs (200 atoms): 55 to 57 s each on one H100.", "HISS single point with a search for lower states in our DFT code, 4 runs (198 to 200 atoms): 75 to 91 s each on one H100.", "RPBE single point with a search for lower states in our DFT code, 4 runs (198 to 200 atoms): 156 to 367 s each on 16 vCPUs (Intel Xeon).", "r²SCAN displacements of hydrogen in our DFT code, 3 runs (200 atoms): 623 to 1,022 s each on 16 vCPUs (AMD EPYC, Intel Xeon)."]}